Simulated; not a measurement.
{"formula": "Y2SnTe", "space_group": "R-3m", "property": "band gap", "method": {"name": "HSE06, without phonons or spin–orbit coupling, but for the values that name the coupling", "program": "dft", "known_error": "In our tests HSE06 closed several narrow gaps, of up to 0.3 eV, and an optical one of 0.75 eV. A zero can also be false where the real crystal has a lower symmetry."}, "notes": ["The calculation keeps the crystal's symmetry, so it could miss a gap that needs orbitals or charges to order, or atoms to pair."], "structure": {"cell": {"a": 4.374, "c": 21.61}, "sites": [["Y", "6c", 0, 0, 0.2549], ["Sn", "3a", 0, 0, 0], ["Te", "3b", 0, 0, 0.5]], "relaxed_in": "r²SCAN+rVV10", "starting_structure": "a calculated one from the Alexandria database"}, "values": {"band_gap_eV": 0.0, "band_gap_with_spin_orbit_eV": 0.0}, "ground_state": {"method": "r²SCAN+rVV10", "program": "dft", "energy_above_hull_meV_per_atom": 12, "band_gap_eV": 0.0, "band_gap_with_spin_orbit_eV": 0.0, "magnetic_order": "none"}, "notes_on_the_results": {"notes": ["When HSE06 is made self-consistent with spin–orbit coupling, there is still no gap.", "The remaining notes are on the crystal's structure and ground state.", "The crystal lies 12 meV per atom above another structure of this formula, one from Alexandria in space group I4_1/amd."]}, "run_times": {"this_property": ["HSE06 single point with band energies (4 atoms, 108 k-points, bands at 1 k-point): 10 s on 16 vCPUs (AMD EPYC).", "r²SCAN+SOC single point with band energies (4 atoms, 256 k-points, with a search for the band edges over many further k-points): 7 s on 16 vCPUs (AMD EPYC).", "HSE06+SOC single point (4 atoms, 108 k-points): 42 s on 16 vCPUs (AMD EPYC).", "r²SCAN single point, 2 runs (4 atoms): 4 s (108 k-points) and 18 s (2,025 k-points) on 4 vCPUs (AMD EPYC).", "r²SCAN single point with band energies (4 atoms, 392 k-points, bands at 180 k-points): 11 s on 4 vCPUs (AMD EPYC).", "Together these used 18 vCPU-minutes."]}}